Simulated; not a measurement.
{"formula": "NaMn2H2Si3BO11", "space_group": "P-1", "property": "effective masses", "method": {"name": "r²SCAN+U without spin–orbit coupling or phonons, as the bare bands' conductivity masses, averaged over each edge's carriers at 300 K", "program": "The DFT code and BoltzTraP2 26.3.1"}, "notes": ["A carrier's mass is the harmonic mean over directions.", "The distance to the next band is the least at one k-point, among the states within 0.1 eV of the edge.", "A density-of-states mass is that of one band with both spins which would hold as many carriers.", "The moments are held in their order, which a real crystal may have lost at 300 K. Another order, even of nearly the same energy, can halve or double a heavy mass.", "Values are capped at 50 mₑ. A heavier mass is only rough, and the interpolation's noise can make it far too light.", "These masses can depend strongly on the U, and with the same U two codes differed by a quarter in one of our tests. Real carriers in such a crystal may hop as small polarons, which are left out.", "Coordinates of k are in the reciprocal axes of the conventional cell.", "The remaining notes are on the crystal's structure and ground state.", "In our tests on oxides of divalent Mn or Ni, the gap in r²SCAN with a U was mostly too narrow, by up to 1.8 eV.", "r²SCAN+U can choose the wrong magnetic order, or give one to a crystal that really has none."], "caution": "Some of these results are doubtful; see the notes after them.", "structure": {"cell": {"a": 6.846, "b": 7.55, "c": 8.886, "alpha": 100.02, "beta": 103.27, "gamma": 102.75}, "sites": [["Na", "2i", 0.1186, 0.3503, 0.1853], ["Mn", "2i", 0.1314, 0.8766, 0.6113], ["Mn", "2i", 0.3764, 0.1305, 0.4036], ["H", "2i", 0.2938, 0.8643, 0.925], ["H", "2i", 0.4756, 0.212, 0.19], ["Si", "2i", 0.01, 0.7368, 0.2247], ["Si", "2i", 0.2701, 0.4733, 0.6165], ["Si", "2i", 0.455, 0.7414, 0.2134], ["B", "2i", 0.2887, 0.1311, 0.9712], ["O", "2i", 0.0793, 0.9199, 0.369], ["O", "2i", 0.0958, 0.4477, 0.7184], ["O", "2i", 0.1399, 0.2365, 0.9321], ["O", "2i", 0.1847, 0.3155, 0.4505], ["O", "2i", 0.2018, 0.9329, 0.8756], ["O", "2i", 0.2013, 0.6769, 0.1686], ["O", "2i", 0.3326, 0.1358, 0.1432], ["O", "2i", 0.3266, 0.6868, 0.6021], ["O", "2i", 0.4433, 0.0782, 0.6384], ["O", "2i", 0.4783, 0.4371, 0.7302], ["O", "2i", 0.4896, 0.2178, 0.9462]], "relaxed_in": "r²SCAN+U (U = 1.7 eV on Mn)", "starting_structure": "a calculated one from the Materials Project"}, "values": {"electron_mass_mₑ": 0.48, "electron_masses_by_direction_mₑ": {"at 5° from a": 0.46, "at 9° from b": 0.48, "at 4° from the normal to the ab plane": 0.5}, "electron_density_of_states_mass_mₑ": 0.3, "effective_density_of_conduction_states_at_300_K_per_cm3": 4.1e+18, "conduction_bottom_at": "Γ", "distance_to_the_next_conduction_band_of_its_spin_eV": 2.32, "distance_to_the_conduction_bottom_of_the_other_spin_eV": 0.35, "hole_mass_mₑ": 3.8, "hole_masses_by_direction_mₑ": {"along a": 1.4, "at 14° from the normal to the ac plane": 18, "normal to the ab plane": "over 50"}, "hole_density_of_states_mass_mₑ": 4.7, "effective_density_of_valence_states_at_300_K_per_cm3": 2.5e+20, "valence_top_at": "zone-boundary point k = (0, 0, 0.5)", "distance_to_the_next_valence_band_of_its_spin_eV": 0.07, "distance_to_the_valence_top_of_the_other_spin_eV": 1.79}, "ground_state": {"method": "r²SCAN+U", "program": "dft", "energy_above_hull_meV_per_atom": 0, "magnetic_order": "ferromagnetic", "kind_of_order_is_decided_in_this_method": false}, "notes_on_the_results": {"notes": ["The valence band comes within 0.02 eV of its top at Γ too.", "Holes, whose edge lies at the zone-boundary point k = (0, 0, 0.5): 1.37 mₑ along a, 17.9 at 14° from the normal to the ac plane and 5000 normal to the ab plane, with a harmonic mean of 3.82. Their band comes within 0.02 eV of that edge at Γ, where the gap counts as direct. Their density-of-states mass, that of one band with both spins which would hold as many carriers as all their valleys do, is 4.66 mₑ. At the edge's own wavevector, the next band of its spin lies 0.22 eV lower. Among the states within 0.1 eV of the edge, that vertical distance falls to about 0.07 eV. The other spin's edge lies about 1.79 eV lower.", "The remaining notes are on the crystal's structure and ground state.", "The magnetic order is undecided, since the lowest states are too close to rank with confidence.", "The gap depends on the order: in r²SCAN+U and on the same k-points, another state, with opposed spins and no net moment, has a gap that is 0.23 eV wider."], "on_the_method": {"known_error": "We have no test on magnets or on bands as narrow as its holes', whose masses depend strongly on the functional and the U, and whose real carriers often hop as small polarons."}}, "run_times": {"this_property": ["r²SCAN+U single point with band energies, 7 runs (40 atoms, 112 k-points, spin-polarised): from 75 s (bands at 74 k-points) to 2.4 min (bands at 291 k-points) on 16 vCPUs (AMD EPYC), summing to 12 min.", "BoltzTraP2, band interpolation and Boltzmann transport (40 atoms, 7 bands, 601 irreducible k-points): 6 s on 4 vCPUs (AMD EPYC).", "Together these used 3.3 vCPU-hours."]}}